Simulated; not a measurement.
{"step": "MoO2Br2* → MoOBr2* + O*", "covered_by": "NH*, 12 in the cell, or 10.7 a nm²", "face": "Mo(110)", "about": "Part of a network of reactions for the thermal atomic layer deposition of Mo on itself. The slab was cut from the crystal at rev-vdW-DF2's lattice (a = 3.149 Å), and is 6.7 Å thick, with its lowest 50% of atoms held. In rev-vdW-DF2's tests of this slab with Cl, CO and an adatom, a finer k-mesh than the energies' moved an energy of adsorption by up to 0.03 eV (1.5%), a wider cell (where the site was the same) by 0.02 eV (0.8%), and more held layers by 0.02 eV (0.9%), where the percentages are of those energies' mean size. ", "method": "Plane-wave PAW DFT in our DFT code. rev-vdW-DF2 made the structures and vibrations, from starts that learned potentials proposed, and r²SCAN+rVV10, optB88-vdW and RPBE are single points on those structures. optB88-vdW is close kin to rev-vdW-DF2, so their agreement shows little. RPBE has no dispersion, so it binds large fragments too weakly, to the slab and to each other. A star marks what is adsorbed. Energies are electronic, with no zero-point energy unless they say so. PET-MAD ran with D3 dispersion. The slab is Mo64, with its lowest 32 atoms held, in a cell of 1.12 nm² by 25 Å, with a dipole correction. Its k-mesh is 2×2 shifted for structures and 3×3 for energies, which are extrapolated from a Gaussian smearing of 0.2 eV. Each energy had a search for lower electronic states. rev-vdW-DF2's also tested for a magnet, and the other methods have spin only where it found one. In a bond or a structure the slab's atoms are marked (s) and the layer's (l), and z is from the slab's highest atom under the layer alone. Atoms count as bonded within 1.22 times the sum of their covalent radii plus 0.1 Å, and hollows of different stacking aren't told apart. Wavenumbers are with the slab held still, so by the reduced mass the stretch of a bond to one of its atoms is too low, by up to about half where that atom is much the lighter. The layer is held still too, so the stretch of a heavy atom's bond to one of its light atoms can be several times too low. The layer's copies are spectators, and whatever the equation names is added to them. Every structure has that same count, which stay whole on the slab but are arranged anew, and its energy is taken against the layer alone, as its own search arranged it, which needn't be the lowest way. What is added can squeeze the spectators into the rest of a small cell, which can cost more than on a wide face at this coverage. Only a metal atom that is added, bare or in a complex, may bond to spectators, and not if one of its ligands is their like. Any other bond to one counts as another species, and so as another step. Whether such a layer would form, or last at a process's temperature, isn't tested here. Each reactant and product is at its lowest found, in a cell of its own with the whole layer. But MoO2Br2* was sought by landing the free molecule, so a lower form may lie behind a barrier. A path may pass through such a form, and the values still count from the given one.", "the_layer_alone_in_rev-vdW-DF2": {"copies_by_their_bonds": {"N to 3 Mo": 8, "N to 4 Mo": 4}}, "search": "The learned potential PET-MAD began 18 scans and 40 guesses with the bonds half made, tried tops in 64 further arrangements of the spectators, and refined the lowest. Another search began from a low pose of MoO2Br2* that DFT had relaxed. DFT tried only the lowest few paths, and a lower one may exist. Moves between sites, of the spectators too, are taken to be faster than the step.", "known_errors": ["Against 15 barriers of small molecules on Ru, Rh, Ir and NiAl, derived from measurements (three are those of functionals that match molecular beams, one of them RPBE), the mean absolute error was 0.41 eV (46% of the mean size) in rev-vdW-DF2, 0.50 (55%) in r²SCAN+rVV10, 0.35 (39%) in optB88-vdW and 0.16 (18%) in RPBE. On average rev-vdW-DF2 put the 7 from the gas 0.56 eV (77%) too low, the 5 splittings on the surface 0.29 eV (31%) too low and the 3 recombinations 0.28 eV (22%) too high. In rev-vdW-DF2, 29 differences between them of over 0.2 eV (0.87 on average) were 58% off, and 86% had the right sign. So rev-vdW-DF2 missed our pass mark (0.2 eV and 25%, with differences under 50% off and 85% right in sign). RPBE met it. Trends between faces are barely tested. No measured case had a halogen, a precursor or a large ligand, or was on Mo or a silicide.", "In all 26 whole reactions that were checked against tabulated enthalpies (of metal halides, carbonyls and RuO₄), all four methods put the way from the gaseous precursor to the film too far uphill, by a mean 1.6 to 1.9 eV a molecule (47% to 57% of the mean size). Their spread doesn't show this error, and how it's shared among the steps is unknown.", "That check is of clean faces. Among spectators only two values were checked, water's binding among O on Ru and CO's barrier to burning among O on Rh (with 0.44 of a layer, against the measured 0.5), and the mean absolute error was 0.18 eV (20% of the mean size) in rev-vdW-DF2, 0.33 (37%) in r²SCAN+rVV10, 0.18 (21%) in optB88-vdW and 0.27 (30%) in RPBE. These are too few for a pass.", "A lower arrangement may exist. A fragment that is no step's reactant has seldom had such a start.", "Of 161 random states and tops on covered faces, a search twice as long from another seed found one lower by over 0.1 eV for 29 (18%), by 1.12 eV at most, and only a higher one for 25. It found one for 1 of the 2 that had none.", "In 14 random cases with no spin in the narrower cells, VASP's r²SCAN+rVV10 gave the saddles' heights over their two ends within 0.008 eV of this program's on average (1.0% of their mean size), and 0.04 eV at worst."], "outcome": "The top is a saddle that was converged on DFT's forces, with a negative curvature along its mode. DFT relaxations from its two sides gave the structures before and after it. Those could stop at 0.05 eV/Å, so either may be a shelf and no true minimum.", "top_above_the_reactants_eV": {"covered": {"r²SCAN+rVV10": 1.13, "optB88-vdW": 1.22, "RPBE": 1.28}, "clean": {"rev-vdW-DF2": 0.36, "r²SCAN+rVV10": 0.34, "optB88-vdW": 0.34, "RPBE": 0.33}}, "top_above_the_free_molecule_eV": {"covered": {"r²SCAN+rVV10": -2.34, "optB88-vdW": -1.84, "RPBE": 0.25, "signs": "differ, but only by RPBE's"}, "clean": {"rev-vdW-DF2": -5.08, "r²SCAN+rVV10": -5.71, "optB88-vdW": -5.03, "RPBE": -2.97}}, "rise_of_the_top_from_the_clean_face_eV": {"r²SCAN+rVV10": 3.37, "optB88-vdW": 3.19, "RPBE": 3.22, "signs": "agree"}, "entrance": "PET-MAD pressed the molecule through the layer onto the slab and lifted it off in several ways, and DFT relaxed only the highest point of the lowest one or two, with the height of its centre held and springs that keep its bonds from stretching far, which can raise it. A point whose layer then moved by over 0.8 Å is passed over, so the easiest way in may be lower. It lay 4.7 Å from the slab, and at -0.88 eV against the free molecule in rev-vdW-DF2. So no clear barrier over the gas was seen, but the potential may hide one further in.", "rates": {"about": "By transition-state theory, at kT/h over the highest in free energy of the top and the two sides, with no tunnelling, diffusion or count of equivalent paths. Where two fragments meet, a constant is per site, and is to be multiplied by both coverages. The adsorbate's atoms vibrate harmonically on a rigid slab, with imaginary modes and those under 50 cm⁻¹ raised to that, which understates the entropy of what is loosely bound. They leave out the layer's own vibrations and the entropy of its arrangements. The products apart have no energy here, so no rise to them is counted.", "°C": [200, 300, 400], "forward": {"rev-vdW-DF2_zero_point_change_to_the_top_eV": -0.02, "rev-vdW-DF2_prefactor_over_the_top_at_300_°C_per_s": "2.3e+12", "log10_rate_constant_per_s": {"rev-vdW-DF2": [-0.2, 2.0, 3.5], "r²SCAN+rVV10": [0.4, 2.5, 4.0], "optB88-vdW": [-0.5, 1.8, 3.4], "RPBE": [2.9], "range_without_RPBE": [0.9, 0.7, 0.6]}}, "from_the_gas": {"about": "Of an ideal gas that is trapped at every collision, and then either leaves or takes this step, on 15 sites a nm². It assumes a free way to where the path begins, which may be a ready hole in the layer, so the real chance may be orders of magnitude lower.", "collisions_per_site_and_s_at_10_Pa": [4800.0, 4300.0, 4000.0], "log10_chance_per_collision_if_the_way_in_is_free": {"rev-vdW-DF2": [0.0, 0.0, 0.0], "r²SCAN+rVV10": [0.0, 0.0, 0.0], "optB88-vdW": [0.0, 0.0, 0.0], "RPBE": [-9.0, -8.4, -7.9], "range": [9.0, 8.4, 7.9], "range_without_RPBE": [0.0, 0.0, 0.0]}}}, "in_rev-vdW-DF2": {"apart": {"MoO2Br2*": "Mo to 4 Mo; O to 1 Mo; O to 3 Mo"}, "along_the_path": {"before": {"eV_against_the_top_on_the_structures_mesh": -0.66, "parting_Mo1–O5_Å": 2.1, "bonded": "Mo to 3 Mo; O to 3 Mo (×2)"}, "top": {"eV_against_the_top_on_the_structures_mesh": 0.0, "parting_Mo1–O5_Å": 2.87, "bonded": "Mo to 3 Mo; O to 3 Mo (×2)"}, "after": {"eV_against_the_top_on_the_structures_mesh": -0.61, "parting_Mo1–O5_Å": 3.41, "bonded": "Mo to 4 Mo; O to 3 Mo (×2); Mo to a spectator's N"}}, "at_the_top": {"bonds_to_the_slab_Å": {"Mo1–Mo(s)": [2.68, 2.75, 2.78], "O4–Mo(s)": [2.09, 2.1, 2.14], "O5–Mo(s)": [2.05, 2.07, 2.09]}, "own_bonds_Å": {"Mo1–Br2": 2.51, "Mo1–Br3": 2.65, "Mo1–O4": 1.99}, "bader_charge_e": -2.09, "bader_charges_e": {"Mo1": 1.14, "Br2": -0.53, "Br3": -0.56, "O4": -1.1, "O5": -1.04}, "work_function_eV": {"the_layer_alone": 2.9, "with_it": 4.7}, "moment_of_the_cell_μB": 1.03, "wavenumbers_cm-1": "79i 36 49 65 92 110 124 175 245 327 370 419 448 497 598", "to_the_nearest_spectators_Å": ["Br2–H(l) 2.40", "Mo1–N(l) 2.67", "O5–N(l) 2.75"], "structure_Å": "Mo1 0.00 0.00 2.14; Br2 -1.25 -1.05 4.04; Br3 0.84 1.86 3.82; O4 1.69 0.54 1.24; O5 0.79 -2.61 1.26; Mo(s) -1.57 -0.83 0.00; Mo(s) 1.19 -1.06 -0.02; Mo(s) 0.36 1.50 -0.13; Mo(s) 3.15 1.23 -0.07; Mo(s) -0.67 -3.39 -0.01; Mo(s) 2.07 -3.60 -0.02; H(l) -2.02 -2.44 2.24; N(l) -0.96 2.33 1.25; N(l) 3.51 -2.97 1.30"}}, "doubts": ["Some of these results are doubtful; see the notes after them."], "notes_on_the_results": {"doubts": ["On PET-MAD 97 of 112 starts of MoO2Br2* on the clean face broke up, so it may split as it lands. Its state is only the lowest that stayed whole."]}, "run_times": ["a search for a fragment's layers with the learned potential PET-MAD (100 atoms): 1,037 s on 16 vCPUs (AMD EPYC).", "anneals by molecular dynamics, and relaxations with a learned potential, and not DFT (88 atoms): 86 s on one shared H100.", "relaxations with a learned potential, and not DFT (88 atoms): 1 s on one shared H100.", "rev-vdW-DF2 relaxation of a slab in our DFT code, 5 runs (88 atoms): 40 to 162 s each on 16 vCPUs (AMD EPYC, Intel Xeon).", "rev-vdW-DF2 single point on a slab in our DFT code, with a search for lower electronic states, 4 runs (88 to 93 atoms): 22 to 658 s each on 16 vCPUs (AMD EPYC, Intel Xeon).", "a search for a fragment's poses with the learned potential PET-MAD (69 atoms): 492 s on 16 vCPUs (AMD EPYC).", "a search for a step's saddles with the learned potential PET-MAD, 3 runs (69 to 93 atoms): 865 to 2,599 s each on 16 vCPUs (AMD EPYC, Intel Xeon).", "a search for a fragment's poses among spectators with the learned potential PET-MAD (93 atoms): 1,159 s on 16 vCPUs (Intel Xeon).", "rev-vdW-DF2 search for a saddle and its ends in our DFT code, with the learned potential PET-MAD choosing the steps, 2 runs (93 atoms): 2,026 to 4,930 s each on 16 vCPUs (AMD EPYC, Intel Xeon).", "r²SCAN+rVV10 single point on a slab in our DFT code, with a search for lower electronic states, 2 runs (88 to 93 atoms): 134 to 1,029 s each on 16 vCPUs (AMD EPYC, Intel Xeon).", "optB88-vdW single point on a slab in our DFT code, with a search for lower electronic states, 2 runs (88 to 93 atoms): 40 to 255 s each on 16 vCPUs (AMD EPYC).", "RPBE single point on a slab in our DFT code, with a search for lower electronic states, 2 runs (88 to 93 atoms): 44 to 305 s each on 16 vCPUs (AMD EPYC, Intel Xeon).", "rev-vdW-DF2 force constants of an adsorbate by finite differences in our DFT code (93 atoms): 1,665 s on 16 vCPUs (Intel Xeon)."]}